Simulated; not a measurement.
{"material": "amorphous Ge₂₇As₂₀Te₅₃", "family": "selector and phase-change alloys", "design": {"base": "Te", "second": "Ge", "second_percent": 27, "third": "As", "third_percent": 20, "fourth": null, "fourth_percent": 0}, "nominal_atomic_percent": {"As": 20.0, "Ge": 27.0, "Te": 53.0}, "method": "One cell of this glass, which learned potentials quenched from the melt and DFT then relaxed. One cell's values scatter about the glass's. The melts were cooled under a load, which was chosen to bring six trial glasses near their measured densities. So fast a quench leaves more disorder than a real glass has, and the composition may really crystallise or unmix. VASP then calculated the cells in r²SCAN+rVV10 at one k-point, without spin. A cell counts as relaxed if no force is over 0.15 eV/Å. A learned potential proposes how the ions follow a strain or a field, and directions in which it slides are pinned. That can leave one cell's modulus a fifth too high. The moduli are Voigt's averages, an upper bound. Neighbours are counted within 0.4 Å of the sum of their covalent radii but not across four-membered rings, and their means are over the atoms. The mean bond length averages each kind of bond's median. The formation energy is from the elements' crystals and molecules, whose runs had their own cutoff and k-meshes, with no correction. The electrons' responses are plain r²SCAN's. The spectrum is of independent electrons on a finer mesh, with the empty bands raised by HSE06's shift. Tauc's line is fitted where α is 100,000 to 400,000 per cm. The index is at 1550 nm, from that spectrum alone. The index leaves out the defects' absorption, below the Tauc gap or under 0.25 eV in r²SCAN. A nearly gapless cell's index can be a fifth from the others'.", "check_against_measurements": {"summary": "Against measurements on chalcogenide films and glasses, this method's mean error, and its root-mean-square error in a change, were: density 3% low and 4% (32 cases, and 1 with no value); Young's modulus 14% low and 20% (32 cases); index 7% high and 11% (18 cases); dielectric constant κ 4% high and 24% (8 cases, and 2 with no value); Tauc gap 22% low and 29% (27 cases). Over amorphous materials of all sorts, they were 1% high and 2% for 50 bond lengths, and 1% high and 13% for 53 coordination numbers. Between like materials the Tauc gap did no better than predicting no change. There were too few cases to judge dielectric constant κ. No formation energy or thermal conductivity was compared.", "properties": {"density": {"bar": "met", "least_change_taken_as_resolved": "10%"}, "Young's modulus": {"bar": "missed, with an error in a change of 20%, against a bar of 13% and 44% for predicting no change", "least_change_taken_as_resolved": "22%"}, "refractive index": {"bar": "missed, with an error in a change of 11%, against a bar of 3.5% and 22% for predicting no change", "least_change_taken_as_resolved": "13%"}, "mean bond length": {"bar": "missed, with an error in a change of 2.7% among films, against a bar of 2% and 22% for predicting no change", "least_change_taken_as_resolved": "4%"}, "mean coordination number": {"bar": "missed, with an error in a change of 13% (15% among films), against a bar of 10% and 69% for predicting no change", "least_change_taken_as_resolved": "17%"}}, "failed": {"Tauc gap, between like materials": "an error in a change of 29%, against a bar of 9% and 24% for predicting no change"}}, "atoms_in_the_cell": {"As": 20, "Ge": 27, "Te": 53}, "density_g_per_cm3": 5.298, "youngs_modulus_gpa": 23.426, "mean_coordination": 2.76, "mean_bond_length_angstrom": 2.615, "formation_energy_ev_per_atom": 0.077, "bulk_modulus_gpa": 17.843, "shear_modulus_gpa": 9.142, "failures": [], "structure_from_the_learned_potential": {"cubic_cell_side_angstrom": 14.671, "positions_angstrom": {"As": [[9.64, 1.473, 14.37], [6.776, 14.105, 13.276], [9.819, 11.451, 3.97], [0.052, 7.739, 13.261], [1.769, 1.964, 10.762], [9.23, 14.032, 13.166], [5.824, 11.414, 0.723], [13.842, 7.861, 7.095], [13.571, 9.533, 2.961], [2.677, 5.056, 13.542], [6.104, 11.74, 12.9], [2.461, 9.857, 4.845], [1.148, 1.436, 14.514], [7.763, 11.136, 5.372], [1.467, 12.87, 10.102], [6.573, 13.757, 1.034], [8.64, 7.618, 6.194], [6.859, 1.628, 9.035], [12.395, 2.632, 4.72], [3.584, 1.189, 14.016]], "Ge": [[1.404, 5.059, 0.992], [13.799, 4.277, 11.801], [4.358, 3.49, 14.406], [3.357, 11.574, 0.286], [10.24, 1.587, 5.416], [11.465, 3.725, 12.436], [4.232, 14.34, 8.093], [13.041, 0.061, 2.037], [11.505, 4.748, 5.744], [13.593, 7.583, 4.583], [2.021, 0.427, 7.136], [8.204, 6.64, 11.122], [0.41, 5.55, 4.517], [5.439, 6.672, 8.142], [10.626, 0.881, 1.892], [3.681, 11.965, 5.336], [13.301, 11.206, 4.759], [13.909, 11.376, 12.732], [6.104, 6.069, 2.211], [7.569, 5.473, 5.482], [0.969, 4.415, 8.391], [1.158, 3.248, 12.804], [7.725, 8.909, 4.301], [1.277, 10.2, 2.673], [9.876, 11.137, 10.986], [7.768, 5.469, 13.241], [12.932, 11.058, 9.071]], "Te": [[5.085, 4.949, 6.191], [6.488, 3.248, 12.929], [2.243, 6.584, 2.904], [6.885, 8.894, 11.293], [6.593, 7.301, 14.669], [11.178, 6.726, 4.042], [9.957, 12.325, 0.41], [3.27, 3.855, 9.701], [3.529, 12.43, 12.521], [1.346, 2.773, 6.236], [10.724, 7.232, 11.604], [12.463, 5.735, 7.933], [8.679, 0.562, 3.621], [9.186, 3.721, 6.733], [12.522, 9.097, 13.475], [4.814, 3.803, 2.269], [2.393, 14.152, 4.764], [10.705, 14.463, 7.245], [7.101, 5.12, 9.372], [8.317, 5.036, 3.044], [9.438, 9.35, 2.372], [4.132, 11.736, 7.892], [14.53, 6.544, 10.809], [12.943, 12.338, 0.745], [12.103, 1.425, 13.488], [11.463, 3.343, 2.397], [5.338, 8.164, 3.574], [9.272, 0.416, 9.697], [12.025, 12.668, 11.193], [5.898, 12.403, 4.019], [6.285, 0.555, 6.719], [8.975, 10.255, 13.346], [2.543, 9.109, 0.671], [10.199, 5.254, 14.253], [3.396, 7.682, 9.427], [11.162, 10.448, 6.029], [0.6, 10.793, 6.445], [13.949, 2.475, 9.877], [1.572, 6.731, 6.679], [0.533, 10.304, 10.34], [0.976, 2.74, 2.098], [1.274, 12.672, 1.643], [4.56, 7.423, 11.938], [4.323, 0.34, 1.686], [0.452, 13.983, 12.233], [5.113, 0.238, 10.479], [12.931, 13.827, 4.618], [8.047, 12.31, 9.628], [13.738, 5.954, 0.255], [6.649, 8.819, 7.434], [14.591, 13.954, 8.254], [10.06, 3.394, 10.289], [10.802, 9.116, 9.507]]}}, "structure_relaxed_by_dft": {"cubic_cell_side_angstrom": 14.742, "positions_angstrom": {"As": [[9.652, 1.464, 14.463], [6.697, 14.165, 13.448], [9.916, 11.48, 3.997], [0.008, 7.721, 13.495], [1.816, 2.059, 10.827], [9.158, 14.077, 13.301], [5.792, 11.501, 0.811], [13.951, 7.904, 7.166], [13.705, 9.542, 3.097], [2.681, 5.135, 13.656], [6.009, 11.807, 13.022], [2.566, 9.851, 5.049], [1.101, 1.457, 14.531], [7.826, 11.045, 5.353], [1.499, 12.878, 10.206], [6.456, 13.872, 1.164], [8.57, 7.559, 6.154], [7.019, 1.652, 9.417], [12.484, 2.669, 4.727], [3.533, 1.177, 14.005]], "Ge": [[1.447, 5.008, 1.054], [13.871, 4.329, 11.906], [4.361, 3.484, 14.368], [3.312, 11.512, 0.411], [10.334, 1.632, 5.452], [11.507, 3.802, 12.415], [4.326, 14.543, 8.175], [13.095, 14.649, 1.961], [11.586, 4.766, 5.831], [13.632, 7.584, 4.676], [2.144, 0.538, 7.207], [8.472, 6.49, 10.714], [0.297, 5.504, 4.542], [5.27, 6.636, 7.965], [10.743, 0.913, 1.892], [3.79, 12.028, 5.403], [13.408, 11.243, 4.877], [14.029, 11.462, 13.051], [6.107, 6.116, 2.012], [7.528, 5.426, 5.361], [0.966, 4.467, 8.418], [1.164, 3.325, 12.888], [7.785, 8.863, 4.183], [1.35, 10.111, 2.873], [9.949, 11.302, 11.077], [7.803, 5.472, 12.936], [12.987, 11.286, 9.261]], "Te": [[4.992, 5.025, 5.878], [6.513, 3.197, 12.906], [2.279, 6.422, 3.059], [7.054, 8.829, 11.008], [6.677, 7.264, 14.496], [11.193, 6.743, 4.168], [9.667, 12.269, 0.459], [3.316, 3.848, 9.692], [3.371, 12.504, 12.78], [1.241, 2.781, 6.275], [10.909, 7.456, 11.878], [12.588, 5.745, 8.017], [8.834, 0.514, 3.664], [9.182, 3.729, 6.746], [12.435, 9.022, 13.695], [4.936, 3.771, 2.148], [2.6, 14.292, 4.852], [10.984, 14.605, 7.284], [6.839, 5.032, 9.225], [8.339, 5.152, 2.907], [9.637, 9.357, 2.389], [4.271, 11.946, 7.976], [14.668, 6.64, 11.052], [12.524, 12.273, 0.799], [12.069, 1.481, 13.477], [11.498, 3.405, 2.439], [5.418, 8.363, 3.258], [9.472, 0.282, 9.75], [12.161, 12.8, 11.508], [6.043, 12.564, 4.136], [6.393, 0.867, 6.98], [8.643, 10.258, 13.185], [2.58, 9.007, 0.841], [10.179, 5.275, 14.16], [3.37, 7.966, 9.269], [11.205, 10.542, 6.109], [0.668, 10.849, 6.556], [14.026, 2.536, 9.964], [1.545, 6.735, 6.642], [0.494, 10.406, 10.504], [1.015, 2.657, 2.11], [1.406, 12.563, 1.877], [4.609, 7.643, 11.714], [4.218, 0.436, 1.663], [0.287, 14.012, 12.243], [5.149, 0.219, 10.606], [13.145, 13.867, 4.604], [8.304, 12.437, 9.404], [13.809, 5.893, 0.397], [6.565, 8.785, 7.327], [0.059, 14.125, 8.36], [10.206, 3.508, 10.222], [10.989, 9.27, 9.645]]}}, "run_times": ["melt and quench on a learned NEP in LAMMPS, and an anneal on PET-MAD-S 1.6, 6 runs (100 atoms): 1,000 to 1,031 s each on 4 vCPUs (AMD EPYC).", "r²SCAN+rVV10 relaxation in VASP, 6 runs (100 atoms): 686 to 1,293 s each on 16 vCPUs (AMD EPYC, Intel Xeon).", "r²SCAN response to a field in VASP, 4 runs (100 atoms): 1,810 to 5,411 s each on 16 vCPUs (AMD EPYC, Intel Xeon).", "r²SCAN+rVV10 force constants in VASP, 4 runs (100 atoms): 479 to 985 s each on 16 vCPUs (AMD EPYC, Intel Xeon).", "r²SCAN+rVV10 elastic constants in VASP, 6 runs (100 atoms): 703 to 1,953 s each on 16 vCPUs (AMD EPYC, Intel Xeon).", "HSE06 levels in VASP, 4 runs (100 atoms): 159 to 347 s each on 16 vCPUs (AMD EPYC, Intel Xeon).", "r²SCAN optical spectrum in VASP, 4 runs (100 atoms): 376 to 577 s each on 16 vCPUs (AMD EPYC, Intel Xeon)."]}